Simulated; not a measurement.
{"series": "The residual resistivity of IrSi (MnP type) with Ir on sites of Si", "what_changes": "their number", "about": "These values are gathered from the members' own records, and the series may have further members that aren't given here. A pair of members is compared in the methods that have both. The methods disagree on it if two put it in opposite orders, each by more than any stated margin, and it's otherwise too close to tell if one is within that margin. Signs are counted likewise. A percentage is null where the mean size is within the margin. Agreement between methods doesn't show that they're right.", "quantities": [{"quantity": "the residual resistivity, in µΩ·cm", "methods_and_checks": ["The Kubo–Greenwood formula on plane-wave DFT in VASP, with our own extrapolation from an added scattering rate η to none, in three random supercells of about 200 sites, with their atoms at rest after relaxations by a learned potential and then PBEsol. The cells' scatter leaves a value unsure by several per cent or more, in all the methods alike, so close members' order is unsure. We didn't calculate whether a crystal would hold so much disorder. We compared about 680 of our results with about 3 defects for each 100 sites, in PBEsol, with the dilute limit by another method and program, which they needn't match exactly. In hosts with ample carriers, about 530 defects with no spin gave a median of 0.99 times that limit, with four fifths between 0.78 and 1.22 times, and all between 0.3 and 2.5. Another 70 weak scatterers, whose limit is under 5 µΩ·cm, gave 0.8 to 2.3 times, and 34 that were run with spin 0.2 to 1.9. In semimetals and other hosts with few carriers, 46 gave 0.1 to 3.3 times. That leaves out the cases that we call unresolved and ten whose guests lay in another place, and no larger amount was compared. The functionals share these errors, so their spread is no bound on them. This method narrowly passed its lab check on crystals. r²SCAN (or PBEsol, for three with moments) was off by a factor of 1.32 on average, where our limit for passing is 1.35, against the measured residual resistivities of 21 crystals with 2 to 26% of vacancies or solutes. It gave 0.6 to 1.3 times the measured value, but 3.5 times for one nitride whose perfect crystal is unstable. It put in the right order all ten pairs that differ only in amount, and whose measured values differ by over 20%. None had interstitials or exchanged atoms, and none was of NiAl, TiN, Ru, Mo, Rh or Ir."], "members": [{"member": "3.0 for each 100 of all its sites, which is 6% of its Si sites", "note": "In our other runs, in r²SCAN and PBEsol, this crystal distorted throughout a point defect's cell, so part of the value may come from the host's own distortion. A cell changed its shape by 5%, which a film's surroundings might not allow.", "r²SCAN": 172.0, "PBEsol": 165.0, "LDA": 165.0}, {"member": "6.0 for each 100 of all its sites, which is 12% of its Si sites", "note": "In our other runs, in r²SCAN and PBEsol, this crystal distorted throughout a point defect's cell, so part of the value may come from the host's own distortion. A cell changed its shape by 6%, which a film's surroundings might not allow.", "r²SCAN": 227.0, "PBEsol": 215.0, "LDA": 214.0}, {"member": "12.0 for each 100 of all its sites, which is 24% of its Si sites", "note": "In our other runs, in r²SCAN and PBEsol, this crystal distorted throughout a point defect's cell, so part of the value may come from the host's own distortion. In the relaxation up to 15 of a cell's atoms on sites moved by over 0.6 Å, so many of its defects may have changed their form, and the name says only how they began. A cell changed its shape by 8%, which a film's surroundings might not allow. So it may no longer have the named structure.", "r²SCAN": 212.0, "PBEsol": 202.0, "LDA": 200.0}], "agreement": {"margin": 2.0, "all methods": {"on_each_member's_sign": {"agree": 3, "disagree": 0}, "on_each_pair's_order": {"agree": 3, "disagree": 0}}, "PBEsol against r²SCAN": {"on_each_member's_sign": {"agree": 3, "disagree": 0}, "on_each_pair's_order": {"agree": 3, "disagree": 0}, "mean_difference": -9.67, "mean_absolute_difference_as_percent_of_the_mean_size": 4.7, "mean_absolute_difference_in_changes_between_members_as_percent_of_their_mean_size": 9.1}, "LDA against r²SCAN": {"on_each_member's_sign": {"agree": 3, "disagree": 0}, "on_each_pair's_order": {"agree": 3, "disagree": 0}, "mean_difference": -10.7, "mean_absolute_difference_as_percent_of_the_mean_size": 5.2, "mean_absolute_difference_in_changes_between_members_as_percent_of_their_mean_size": 10.9}}}]}